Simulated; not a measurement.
{"subject": "ZnTe with I on 3.12% of the Te sites (5.6×10²⁰ cm⁻³)", "series": ["Dopants on 3.12% of the Te sites of ZnTe (5.6×10²⁰ cm⁻³)", "I on Te in ZnTe"], "host": {"name": "ZnTe", "space_group": "F-43m", "conventional_vectors_ang": {"a": [6.081, 0.0, 0.0], "b": [0.0, 6.081, 0.0], "c": [0.0, 0.0, 6.081]}, "about": "Its lattice was relaxed beforehand in our DFT code, with r²SCAN+rVV10.", "conduction_edge_at": "Γ", "valence_edge_at": "Γ"}, "cell": {"about": "One neutral dopant in a periodic cell with the undoped lattice, so the dopants form an ordered array, all of them substitutional, with no pairs, clusters or compensating defects. It doesn't show whether so much can be dissolved, or how much of it would be active in a real sample. In particular, one neutral dopant can't form a negative DX centre by taking another's electron.", "formula": "Zn32Te31I", "nearest_dopants_apart_ang": 12.2, "vectors_ang": [[12.163, 0.0, 0.0], [0.0, 12.163, 0.0], [0.0, 0.0, 12.163]]}, "structure": {"method": "r²SCAN in VASP 6.6.1 (our patched build), on a k-mesh of 3×3×3, through Γ, with our own optimiser. PBEsol first relaxed 6 starts with no symmetry in a cell of 64 atoms: the dopant on its site, with its neighbours moved out or in, with a bond broken in either of two ways, and shaken. r²SCAN then relaxed the lowest few there, each with the symmetry that it nearly had, and the best once more with no symmetry and a bond stretched. A form with less symmetry is taken only if it's lower by about 0.03 eV. In r²SCAN, a dopant whose valence differs from the replaced atom's began with a moment, and unless one is given lost it, or was lower without it. A hybrid's own relaxation, which wasn't run, might trap a carrier that this leaves free.", "site": "Te site, beside 4 Zn", "point_group": "-43m", "keeps_the_site's_symmetry": true, "dopant's_move_ang": 0.0, "bonds_ang": ["Zn 2.843", "Zn 2.843", "Zn 2.843", "Zn 2.843"], "the_replaced_atom's_bonds_ang": ["Zn 2.633", "Zn 2.633", "Zn 2.633", "Zn 2.633"], "atoms_near_the_dopant_ang": ["I 0.000 0.000 0.000", "Zn -1.641 -1.641 -1.641", "Zn -1.641 1.642 1.641", "Zn 1.642 -1.641 1.641", "Zn 1.642 1.642 -1.641"]}, "lattice_strain": {"method": "r²SCAN in VASP 6.6.1 (our patched build): the doped cell's stress, less the undoped cell's and corrected for the plane waves' cutoff and the forces left on its atoms, over the host's stiffness. This is the strain that would free the cell, to first order, averaged over the dopant's orientations. It includes the free carriers' own effect. The bands below are at the undoped lattice, and the gap's further change is the undoped host's under this strain, in r²SCAN.", "known_error": "Against measured lattices, for 17 dopants in Si, Ge, diamond, GaAs, GaSb and two oxides, the median error in the strain over the dopants' density was 0.25 Å³, or 9%, with every sign right, which passed our check. In those oxides, Nb's in SrTiO₃ was 1% too large, and Sn's in In₂O₃ 37% too small. It has no layered host. ", "mean_linear_strain_percent": 0.333, "linear_strain_over_the_dopants'_density_ang3": 5.99, "gap's_further_change_eV": -0.051}, "bands": {"method": "Each method is a self-consistent run in VASP 6.6.1 (our patched build) on the structure above, with a Gaussian smearing of 0.08 eV and no spin–orbit coupling. Our own script unfolds its orbitals by projecting them on the host's Bloch states. A doped cell's band edge is where most of the weight of the host's edge state has gone, so the dopant's own states may lie in the gap beyond it. Where the dopant splits degenerate states, an edge or valley is the mean of those that fold onto one k-point of the cell. Changes are from the same cell with no dopant, and an edge's own shift is against the mean potential at the cores of the host's atoms beyond the dopant's neighbours. A share on an atom is that of the weight within all the atoms' spheres. Carriers count as free where over half of their orbital (or 35%, if that gives a whole number of them) lies on the host's few states nearest the edge, or nearly all on its nearest dozen, and the edge itself holds some. Two filled orbitals that share one such state evenly count as one. The plane waves reach 430 eV, with the PAW files I_GW, Te_GW and Zn_GW. The undoped host's Fermi surface for that many carriers comes from fine k-meshes of its primitive cell, in the same method, at 0 K, and gives the rigid bands' values. The unfolded band's shift and slope at 2 pairs of k-points then give the values with the dopant, and those with the same carriers in a uniform background in its place. Those points lie away from the array's Bragg planes, on HSE06's surface for the nearest of 0.5, 1, 2 or 3 carriers in the cell. An ordered array also slows an orbital just by mixing in the host's states that it folds nearby, as a random alloy wouldn't. So the slope is divided by that which the same mixture of up to 14 of the nearest would have in the rigid bands. The Fermi level and the edges keep the array's repulsion between those states, except among nearly level ones, whose mean is taken. The optical mass is ne²/ε₀ωp², with ωp unscreened, so a measured plasma edge lies lower by about √ε∞. It has no enhancement by phonons. None of these functionals has the carriers' dynamical screening, which narrows a real doped crystal's gap, and only the hybrid has part of their exchange. The absorption edge is the lowest vertical transition that the carriers don't block, whether or not it's allowed, with no excitons or band tails. The band that holds no carriers is taken to shift as its edge does.", "known_error": "The masses missed our check against measured plasma energies: for 10 pairs of host and dopant, HSE06's median error was 32%, and the meta-GGAs' 19 to 34%. In HSE06, Mo in In₂O₃ got no mass, and counts as a miss. P in Ge was within 1%, Sn in In₂O₃ about 10% too light, C in GaAs 45% too heavy, and Nb in SrTiO₃ 65% too light. Two labs' masses for Al in ZnO themselves differ by a factor of 1.8. The rise of the absorption edge, or of the Fermi level over the valence edge, missed our check: for 10 donors in oxides and GaN, HSE06's was always above the measured one, by a median of 0.24 eV, or 82%, and the meta-GGAs' by 0.23 to 0.29 eV. It had the right order in 39 of the 41 pairs of one lab's samples that differ by over 0.05 eV. The gap's narrowing by carriers missed our check: for Si in β-Ga₂O₃ and Zn in GaAs, HSE06 gave only about 12% of that inferred from measurements, and the meta-GGAs about 5%. In our tests on F in ZnO and Al in Si, a cutoff of 620 eV with finer grids moved the meta-GGAs' change of gap, Fermi level and mass by at most 1%. For Al in 54 atoms of Si, a finer k-mesh moved HSE06's by 3%, 1% and under 1%. The array's shape matters. For 147 dopants in two shapes of cell, scaled to one concentration, r²SCAN's change of gap differed by a median of 0.012 eV (28% of it), and for one in ten by over 0.04 eV, or more than its own size. Between two shapes of cell, for 120 donors and acceptors in r²SCAN, the dopant's effect on the Fermi level differed by a median of 0.006 eV (2% of its depth), and for one in ten by over 0.04 eV (9%). Its effect on the mass differed by under 4% of the mass for nine in ten. ", "HSE06, a screened hybrid": {"k_mesh": "2×2×2, shifted off Γ", "spin": "It was run without spin.", "outcome": "Each dopant gives 1 free electron to the host's conduction band, or 5.6×10²⁰ cm⁻³.", "undoped_gap_eV": 2.286, "gap_change_eV": -0.016, "conduction_edge": {"shift_eV": -0.079, "weight_kept_percent": 97, "on_the_dopant_percent": 1.9}, "valence_edge": {"shift_eV": -0.063, "weight_kept_percent": 98, "on_the_dopant_percent": 1.0}, "next_valleys": [{"band": "conduction", "at": "L", "from_the_edge_when_undoped_eV": 0.396, "change_eV": 0.012}], "free_electrons": {"with_the_dopant": {"fermi_level_above_the_conduction_edge_eV": 0.622, "fermi_level_above_the_valence_edge_eV": 2.892, "absorption_edge's_rise_eV": 0.65, "optical_mass_in_electron_masses": 0.252, "unscreened_plasma_energy_eV": 1.75}, "undoped_in_a_uniform_background": {"gap_change_eV": -0.017, "fermi_level_above_the_conduction_edge_eV": 0.612, "absorption_edge's_rise_eV": 0.639, "optical_mass_in_electron_masses": 0.243, "unscreened_plasma_energy_eV": 1.78}, "undoped_with_rigid_bands": {"fermi_level_above_the_conduction_edge_eV": 0.616, "absorption_edge's_rise_eV": 0.661, "optical_mass_in_electron_masses": 0.245, "unscreened_plasma_energy_eV": 1.77, "states_at_the_fermi_level_per_eV_cm3": 3.4e+21}}, "band_at_the_fermi_surface": {"slope_over_the_undoped_band's": 0.97, "at_each_pair_of_k_points": [0.97, 0.97], "with_only_the_seven_nearest_put_down_to_the_array": 0.96, "with_the_array's_own_slowing": 0.94, "weight_kept_percent": 96, "on_the_dopant_percent": 3.0, "mostly_in_its_shell": "s", "on_the_replaced_atom_when_undoped_percent": 1.4}}, "r²SCAN, a meta-GGA": {"k_mesh": "5×5×5, through Γ", "spin": "It was run without spin.", "outcome": "Each dopant gives 1 free electron to the host's conduction band, or 5.6×10²⁰ cm⁻³.", "undoped_gap_eV": 1.862, "gap_change_eV": -0.006, "conduction_edge": {"shift_eV": -0.068, "weight_kept_percent": 98, "on_the_dopant_percent": 1.7}, "valence_edge": {"shift_eV": -0.062, "weight_kept_percent": 98, "on_the_dopant_percent": 1.0}, "next_valleys": [{"band": "conduction", "at": "L", "from_the_edge_when_undoped_eV": 0.355, "change_eV": 0.014}], "free_electrons": {"with_the_dopant": {"fermi_level_above_the_conduction_edge_eV": 0.583, "fermi_level_above_the_valence_edge_eV": 2.439, "absorption_edge's_rise_eV": 0.618, "optical_mass_in_electron_masses": 0.258, "unscreened_plasma_energy_eV": 1.72}, "undoped_in_a_uniform_background": {"gap_change_eV": -0.008, "fermi_level_above_the_conduction_edge_eV": 0.576, "absorption_edge's_rise_eV": 0.609, "optical_mass_in_electron_masses": 0.249, "unscreened_plasma_energy_eV": 1.75}, "undoped_with_rigid_bands": {"fermi_level_above_the_conduction_edge_eV": 0.576, "absorption_edge's_rise_eV": 0.617, "optical_mass_in_electron_masses": 0.25, "unscreened_plasma_energy_eV": 1.75, "states_at_the_fermi_level_per_eV_cm3": 3.6e+21}, "rigid_bands'_change_with_spin_orbit_coupling": {"fermi_level's_depth_eV": -0.003, "optical_mass_percent": 1}}, "band_at_the_fermi_surface": {"slope_over_the_undoped_band's": 0.97, "at_each_pair_of_k_points": [0.97, 0.97], "with_only_the_seven_nearest_put_down_to_the_array": 0.96, "with_the_array's_own_slowing": 0.94, "weight_kept_percent": 96, "on_the_dopant_percent": 2.6, "mostly_in_its_shell": "s", "on_the_replaced_atom_when_undoped_percent": 1.4}}, "TASK, a meta-GGA made for band gaps": {"k_mesh": "5×5×5, through Γ", "spin": "It was run without spin.", "outcome": "Each dopant gives 1 free electron to the host's conduction band, or 5.6×10²⁰ cm⁻³.", "undoped_gap_eV": 2.639, "gap_change_eV": -0.023, "conduction_edge": {"shift_eV": -0.097, "weight_kept_percent": 96, "on_the_dopant_percent": 1.8}, "valence_edge": {"shift_eV": -0.074, "weight_kept_percent": 98, "on_the_dopant_percent": 0.9}, "next_valleys": [{"band": "conduction", "at": "L", "from_the_edge_when_undoped_eV": 0.259, "change_eV": 0.018}], "free_electrons": {"with_the_dopant": {"fermi_level_above_the_conduction_edge_eV": 0.484, "fermi_level_above_the_valence_edge_eV": 3.099, "absorption_edge's_rise_eV": 0.502, "optical_mass_in_electron_masses": 0.277, "unscreened_plasma_energy_eV": 1.66}, "undoped_in_a_uniform_background": {"gap_change_eV": -0.024, "fermi_level_above_the_conduction_edge_eV": 0.476, "absorption_edge's_rise_eV": 0.494, "optical_mass_in_electron_masses": 0.268, "unscreened_plasma_energy_eV": 1.69}, "undoped_with_rigid_bands": {"fermi_level_above_the_conduction_edge_eV": 0.473, "absorption_edge's_rise_eV": 0.516, "optical_mass_in_electron_masses": 0.269, "unscreened_plasma_energy_eV": 1.69, "states_at_the_fermi_level_per_eV_cm3": 3.8e+21}}, "band_at_the_fermi_surface": {"slope_over_the_undoped_band's": 0.97, "at_each_pair_of_k_points": [0.97, 0.97], "with_only_the_seven_nearest_put_down_to_the_array": 0.96, "with_the_array's_own_slowing": 0.94, "weight_kept_percent": 96, "on_the_dopant_percent": 2.5, "mostly_in_its_shell": "s", "on_the_replaced_atom_when_undoped_percent": 1.4}}, "LAK, a meta-GGA made for gaps and bonding": {"k_mesh": "5×5×5, through Γ", "spin": "It was run without spin.", "outcome": "Each dopant gives 1 free electron to the host's conduction band, or 5.6×10²⁰ cm⁻³.", "undoped_gap_eV": 2.136, "gap_change_eV": -0.014, "conduction_edge": {"shift_eV": -0.074, "weight_kept_percent": 95, "on_the_dopant_percent": 2.1}, "valence_edge": {"shift_eV": -0.06, "weight_kept_percent": 98, "on_the_dopant_percent": 1.0}, "next_valleys": [{"band": "conduction", "at": "L", "from_the_edge_when_undoped_eV": 0.255, "change_eV": 0.021}], "free_electrons": {"with_the_dopant": {"fermi_level_above_the_conduction_edge_eV": 0.496, "fermi_level_above_the_valence_edge_eV": 2.617, "absorption_edge's_rise_eV": 0.517, "optical_mass_in_electron_masses": 0.261, "unscreened_plasma_energy_eV": 1.71}, "undoped_in_a_uniform_background": {"gap_change_eV": -0.006, "fermi_level_above_the_conduction_edge_eV": 0.482, "absorption_edge's_rise_eV": 0.511, "optical_mass_in_electron_masses": 0.252, "unscreened_plasma_energy_eV": 1.74}, "undoped_with_rigid_bands": {"fermi_level_above_the_conduction_edge_eV": 0.483, "absorption_edge's_rise_eV": 0.518, "optical_mass_in_electron_masses": 0.253, "unscreened_plasma_energy_eV": 1.74, "states_at_the_fermi_level_per_eV_cm3": 4.2e+21}}, "band_at_the_fermi_surface": {"slope_over_the_undoped_band's": 0.97, "at_each_pair_of_k_points": [0.97, 0.97], "with_only_the_seven_nearest_put_down_to_the_array": 0.96, "with_the_array's_own_slowing": 0.93, "weight_kept_percent": 95, "on_the_dopant_percent": 2.9, "mostly_in_its_shell": "s", "on_the_replaced_atom_when_undoped_percent": 1.4}}, "agreement": "The methods agree on the number of free carriers. At the undoped lattice the gap narrows in HSE06, TASK and LAK, and changes by no more than 0.01 eV in r²SCAN. Against the rigid bands', the optical mass changes by no more than 8% in HSE06, r²SCAN, TASK and LAK."}, "run_times": ["PBEsol relaxation of a doped cell in VASP, 6 runs (64 atoms): 238 to 583 s each on 16 vCPUs (AMD EPYC, Intel Xeon).", "r²SCAN relaxation of a doped cell in VASP, 2 runs (64 atoms): 1,655 to 6,956 s each on 32 vCPUs (AMD EPYC, Intel Xeon).", "r²SCAN bands of the doped cell in VASP (64 atoms): 1,372 s on 32 vCPUs (AMD EPYC).", "r²SCAN stress of the doped cell in VASP (64 atoms): 1,837 s on 32 vCPUs (AMD EPYC).", "r²SCAN stress of the undoped cell in VASP (64 atoms): 1,825 s on 32 vCPUs (Intel Xeon).", "r²SCAN bands of the undoped cell in VASP (64 atoms): 1,047 s on 32 vCPUs (Intel Xeon).", "r²SCAN bands of the undoped cell with carriers in a uniform background in VASP (64 atoms): 1,096 s on 32 vCPUs (AMD EPYC).", "TASK bands of the doped cell in VASP (64 atoms): 1,905 s on 32 vCPUs (Intel Xeon).", "TASK bands of the undoped cell in VASP (64 atoms): 1,918 s on 32 vCPUs (AMD EPYC).", "TASK bands of the undoped cell with carriers in a uniform background in VASP (64 atoms): 802 s on 32 vCPUs (AMD EPYC).", "LAK bands of the doped cell in VASP (64 atoms): 1,087 s on 32 vCPUs (AMD EPYC).", "LAK bands of the undoped cell in VASP (64 atoms): 1,054 s on 32 vCPUs (Intel Xeon).", "LAK bands of the undoped cell with carriers in a uniform background in VASP (64 atoms): 1,052 s on 32 vCPUs (AMD EPYC).", "HSE06 bands of the doped cell in VASP (64 atoms): 4,067 s on 32 vCPUs (Intel Xeon).", "HSE06 bands of the undoped cell in VASP (64 atoms): 4,706 s on 32 vCPUs (Intel Xeon).", "HSE06 bands of the undoped cell with carriers in a uniform background in VASP (64 atoms): 4,805 s on 32 vCPUs (Intel Xeon)."]}